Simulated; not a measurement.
{"formula": "Zn3BeSe4", "space_group": "P-43m", "property": "point defect", "of": {"defect": "interstitial H"}, "method": {"name": "HSE06 supercell at one k-point, with the atoms held where r²SCAN left them after a search in PBEsol, and corrected for its size", "program": "VASP 6.6.1, with our DFT code for the band gap and the permittivities, and pydefect 0.10.1 for the correction", "known_error": "Hydrogen's levels were 0.09 eV from measured ones on average in eight semiconductors."}, "notes": ["Charges from +1 to −1 were calculated, in a supercell of 48 atoms whose images lie 9.6 Å apart. There, at one mean-value k-point, away from Γ, VASP relaxed ten defect structures with PBEsol, and then, with r²SCAN, the best at each charge that the defect held. A relaxation stops, often at its first step in the second functional, once it is predicted to gain under 4 meV more in the first or 8 meV in the second, and that gain is counted. One that runs out of steps may have up to 50 meV left. The size correction (after Kumagai and Oba) uses a static permittivity of 9.0.", "Only its likeliest places were calculated, so a lower one may have been missed. Only the nearest neighbours are listed, so longer bonds may be left out.", "The remaining notes are on the crystal's structure and ground state.", "The gap in r²SCAN is typically 20 to 30% too narrow, by our tests."], "caution": "Some of these results are doubtful; see the notes after them.", "values": {"host_band_gap_eV": 2.99, "stable_charges": [1, -1], "transition_levels": [{"charges": "+1/-1", "above_valence_band_eV": 1.6, "below_conduction_band_eV": 1.38}]}, "structure": {"cell": {"a": 5.54}, "sites": [["Zn", "3c", 0, 0.5, 0.5], ["Be", "1a", 0, 0, 0], ["Se", "4e", 0.2367, 0.2367, 0.2367]], "relaxed_in": "r²SCAN", "starting_structure": "a calculated one, made by putting other elements into a structure from the Materials Project or the Crystallography Open Database and relaxing it with the learned potential PET-OMat"}, "ground_state": {"method": "r²SCAN", "program": "our DFT code", "energy_above_hull_meV_per_atom": 17, "magnetic_order": "none"}, "notes_on_the_results": {"notes": ["VASP then ran HSE06 on four of the defect's structures and on the perfect cell, with the atoms held. Those are the states that were stable in r²SCAN or might become so, and the hybrid hasn't tested any other charge. The valence-band top is the perfect cell's highest level, moved by r²SCAN's step from its k-point to the true top, and the gap of 3.0 eV is HSE06's by our DFT code.", "As the Fermi level rises through the gap, the defect's charge goes from +1 to −1. (+1/−1) lies 1.60 eV above the valence-band top and 1.38 eV below the conduction-band bottom. It takes more than one electron at once (negative U), and there the charge 0 lies 0.69 eV higher.", "Counting from the valence-band top, the study from r²SCAN's energies, in the same gap, has (+1/−1) at 1.51 eV.", "At a charge of +1, it has 1 Se at 1.51 Å. At a charge of −1, it has 1 Be at 1.38 Å, and one Be atom has moved 1.1 Å towards it.", "HSE06 often makes so wide a gap too narrow, by a few tenths of an eV or, in the widest, by over 2 eV, so levels may lie further from one edge or both than is given, and one just inside the true gap may be missed."]}, "run_times": {"this_property": ["Our DFT code, r²SCAN single point (8 atoms, 54 k-points): 6 s on 4 vCPUs (AMD EPYC).", "Our DFT code, HSE06 single point (8 atoms, 54 k-points): 13 s on 16 vCPUs (AMD EPYC).", "Our DFT code, r²SCAN single point with band energies (8 atoms, 108 k-points, bands at 4 k-points): 8 s on 4 vCPUs (AMD EPYC).", "Our DFT code, r²SCAN DFPT Γ-point phonons, permittivity and Born charges with their ground state (8 atoms, 5×5×5 k-mesh, further k-points of its own for the field's response): 22 s on 16 vCPUs (AMD EPYC).", "pydefect, finite-size charge corrections, 17 runs: 2 to 5 s each on 4 vCPUs (AMD EPYC), summing to 66 s.", "Its runs, timed or not, include those on the perfect crystal, and the semilocal search for the defect's structures."]}}